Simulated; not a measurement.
{"material": "amorphous SiO₂/largely crystalline HfO₂ with an oxide layer of Ac, at 10.9×10¹⁴ cations/cm²", "family": "thinner and thicker dipole layers between amorphous silica and largely crystalline hafnia", "design": {"dopant": "Ac", "codopant": null, "share": 50, "cations": 12}, "added_cations_1e14_per_cm2": {"Ac": 10.88}, "method": "Learned potentials made this structure. NEP89 quenched the two films, and PET-MAD relaxed them, and then, with every mass set to 25 u, melted the middle of the stack at 5000 K, held it at 3200 K for 4.5 ps, cooled it to 1400 K in 9 ps and then to 100 K, and relaxed it. r²SCAN at 500 eV (PAW, Γ point, dipole correction) then relaxed it for up to 12 steps, towards 0.12 eV/Å. Atoms tagged 0 stayed where the potentials put them, and those tagged 2 moved as one body. The undoped stacks' and crystalline oxides' values were calculated beforehand in the DFT code, with the same PAW files. A threshold shift is the vacuum step of a blank, which is the same stack with a layer of HfO₂, less this stack's. The blank's layer has as many cations as this one. What HSE06 adds to the blank is taken from a blank with eight. No cell was tested for whether bonds still join the silica to the hafnia.", "check_against_measurements": "At this dose the method failed its check. With La, Al and Y, mean shifts from the blank were 0.37 V off, where predicting no shift gives 0.29, though the three came out in the measured order. From the stack with no layer, which wasn't the check's zero, they were 0.20 V off. The measured values were interpolated or scaled from other doses, and the other elements and quantities are unchecked at this one. No measured shift was compared for Ac.", "limits": "There is no silicon channel, gate metal or fixed charge, and the layer was put at the interface by hand. The potentials have no explicit long-range electrostatics. PET-MAD's energies favour large dipoles more than r²SCAN's do, so it probably exaggerates differences between layers. The slab's free faces can set its gap. The melt's height is fixed by an assumed volume for each oxide, which the added thickness mostly repeats.", "note": "This is one small glass. Its step scatters from glass to glass by 0.6 to 1.2 V, depending on the layer, so only the mean of many is a prediction. A state's shares are as the DFT code divides it among the atoms, and another division would give other shares.", "zero_of_the_shifts": "The blank only adds HfO₂ to HfO₂, which should shift nothing, yet its vacuum step lies 0.41 ± 0.05 V from that of the stack with no layer, for an unknown cause. So the zero of these shifts is unsure by about that much, and those from the blank were mostly more negative than the measured ones.", "threshold_shift_of_all_cells_V": {"mean": -0.761, "standard_error": 0.081, "cells": 127, "mean_from_the_stack_with_no_layer": -0.349}, "r2SCAN": {"vacuum_step_hafnia_less_silica_eV": -0.543, "slab_gap_eV": 3.851, "highest_filled_state_shares": {"O": 0.92, "Si": 0.01, "Hf": 0.0, "Ac": 0.07}, "lowest_empty_state_shares": {"O": 0.57, "Si": 0.02, "Hf": 0.09, "Ac": 0.33}, "threshold_shift_V": -2.248, "largest_force_left_eV_per_angstrom": 0.103, "dopants": {"Ac": {"effective_coordination_number": 6.24, "oxygen_bond_angstrom": 2.574, "share_of_its_oxygens_on_Si": 0.29, "share_of_its_oxygens_on_Hf": 0.71}}, "Si_O_Si_bridges": 42, "oxygens_on_one_Si": 12, "O_O_bonds": 0}, "structure_from_the_learned_potentials": {"cell_angstrom": [10.5, 10.5, 32.0], "elements": "O O O O O O Si O O O O Si O Si O O O O O O Si Si O O O Si O O Si Si O O Si O O O Si Si O O O Si O Si O Si O O O O O Si Si Si O O Si Si O Si O Si O Si O O O Si O O O Si O Hf Hf O O Hf O Hf Hf O O Hf O O Hf O O O O O Hf Hf Hf O O O O O O Hf O Hf O O O Hf O Hf O Hf Hf Hf O O Hf O O O O O O Hf O O O O O O O O Hf O O O Hf Hf O O Hf Hf O O O O Ac O O O O Ac O Ac O O O Ac O Ac Ac Ac O Ac O O Ac Ac O Ac Ac O O O", "tags": "011100101001001010101011100101000010110010110100011001110010010011011101122211221122222221111111222122221222111221111121211112221121122121222111111111111111111111111111111111", "positions_angstrom": [[5.513, 0.102, 5.752], [9.482, 0.59, 9.936], [10.4, 6.082, 12.636], [6.032, 5.043, 13.178], [1.048, 9.253, 6.515], [4.401, 6.578, 8.64], [4.355, 3.547, 9.893], [0.268, 1.223, 5.71], [8.091, 2.935, 14.126], [9.171, 1.807, 7.697], [7.974, 6.078, 5.582], [7.467, 1.652, 13.392], [6.774, 4.021, 6.561], [9.333, 6.546, 8.324], [6.273, 7.461, 10.726], [2.059, 8.61, 8.829], [8.239, 9.297, 11.506], [5.366, 3.629, 8.642], [9.671, 6.464, 9.949], [2.837, 3.448, 9.202], [5.103, 7.7, 9.613], [8.251, 4.642, 6.361], [4.49, 4.808, 10.921], [5.966, 8.886, 12.967], [3.895, 3.476, 13.108], [6.03, 10.327, 8.766], [4.247, 4.987, 6.598], [6.646, 0.265, 10.176], [10.263, 1.562, 8.849], [2.268, 8.66, 10.374], [8.074, 7.434, 7.769], [4.642, 2.486, 6.343], [9.298, 1.867, 6.076], [9.106, 3.44, 5.639], [8.095, 1.468, 11.914], [2.879, 0.58, 6.25], [4.453, 2.06, 12.513], [0.333, 6.214, 11.092], [4.71, 0.629, 8.225], [7.489, 8.835, 5.655], [7.939, 0.391, 14.32], [4.408, 0.924, 6.635], [1.308, 7.591, 11.15], [1.812, 0.833, 12.143], [7.22, 0.104, 7.712], [4.584, 4.925, 12.575], [5.75, 8.758, 8.528], [9.016, 5.047, 7.75], [2.831, 7.26, 6.694], [1.671, 2.303, 11.419], [0.659, 0.346, 13.125], [1.318, 0.357, 6.631], [1.547, 7.996, 7.421], [1.532, 3.416, 10.209], [3.551, 6.039, 13.117], [1.277, 4.911, 10.783], [7.268, 7.373, 6.336], [4.265, 6.544, 7.018], [2.121, 5.557, 19.035], [5.257, 3.793, 7.03], [1.049, 0.831, 8.168], [3.077, 5.495, 17.682], [5.643, 7.14, 6.376], [7.098, 10.354, 6.1], [3.341, 0.888, 12.82], [3.868, 8.301, 10.584], [0.276, 7.023, 7.704], [8.151, 0.286, 10.821], [4.426, 4.759, 18.24], [0.194, 2.983, 9.445], [8.124, 0.929, 5.438], [7.056, 8.166, 12.026], [2.391, 10.141, 17.739], [0.427, 1.966, 26.131], [0.427, 7.221, 26.129], [5.68, 3.12, 26.553], [0.537, 3.242, 20.454], [6.423, 3.508, 18.064], [9.181, 8.371, 26.554], [9.178, 9.806, 25.025], [0.443, 9.388, 22.247], [9.147, 10.024, 22.991], [2.172, 8.369, 26.555], [7.427, 7.223, 26.134], [7.426, 0.717, 24.545], [3.926, 0.717, 24.542], [2.177, 4.555, 25.032], [5.678, 8.37, 26.562], [9.178, 5.929, 26.503], [5.652, 4.614, 22.847], [5.729, 1.839, 22.151], [2.57, 2.146, 22.248], [8.466, 7.895, 20.624], [2.139, 8.588, 16.367], [7.419, 0.334, 22.382], [9.538, 7.625, 22.35], [7.43, 3.443, 24.738], [3.927, 5.968, 24.547], [0.43, 5.96, 24.55], [6.952, 5.155, 17.127], [0.429, 3.434, 24.74], [3.926, 7.219, 26.134], [5.674, 0.679, 26.499], [2.176, 9.804, 25.024], [10.224, 6.204, 20.281], [0.427, 8.684, 24.731], [2.18, 5.927, 26.504], [5.679, 4.56, 25.028], [3.613, 1.671, 19.227], [3.846, 10.096, 19.109], [8.312, 7.652, 18.586], [5.677, 9.808, 25.03], [9.181, 4.558, 25.031], [0.166, 5.92, 22.332], [1.679, 7.394, 21.786], [9.409, 4.344, 22.748], [3.953, 0.772, 22.518], [5.666, 9.787, 22.956], [2.175, 3.116, 26.56], [7.858, 9.812, 20.685], [3.928, 3.442, 24.743], [0.488, 2.226, 17.627], [1.704, 4.547, 22.631], [6.877, 3.501, 21.881], [0.334, 9.618, 15.89], [9.176, 0.676, 26.498], [3.928, 8.691, 24.745], [0.426, 0.71, 24.546], [1.669, 7.656, 14.61], [0.408, 0.785, 21.557], [7.426, 5.969, 24.55], [4.122, 9.987, 21.045], [1.376, 7.457, 19.716], [9.178, 3.118, 26.557], [5.675, 5.928, 26.502], [8.642, 7.789, 15.57], [7.428, 1.973, 26.127], [0.496, 2.697, 22.324], [7.426, 8.691, 24.743], [2.176, 0.674, 26.496], [3.926, 1.969, 26.128], [9.416, 8.619, 17.128], [2.351, 9.789, 22.94], [6.582, 7.209, 20.773], [5.598, 2.092, 16.888], [8.518, 10.4, 17.299], [4.325, 7.762, 22.288], [3.327, 8.054, 19.593], [8.354, 2.001, 21.692], [3.807, 9.442, 15.472], [5.432, 9.462, 18.12], [1.499, 4.871, 14.318], [0.065, 9.0, 20.206], [7.869, 5.391, 14.626], [5.811, 1.618, 13.302], [9.981, 4.633, 15.674], [8.291, 2.946, 18.405], [2.79, 2.021, 16.832], [4.633, 2.263, 10.9], [3.708, 8.451, 13.311], [3.29, 3.666, 20.557], [6.24, 10.46, 16.057], [2.284, 4.506, 16.694], [10.193, 4.537, 18.124], [0.707, 7.669, 17.732], [1.555, 2.535, 14.881], [10.013, 8.555, 13.579], [5.847, 7.061, 18.49], [7.996, 7.203, 12.874], [9.617, 1.065, 19.478], [9.996, 1.616, 15.422], [2.03, 10.091, 11.066], [3.396, 6.928, 17.004], [6.12, 3.809, 20.081]]}, "structure_after_r2SCAN": {"cell_angstrom": [10.5, 10.5, 32.0], "elements": "O O O O O O Si O O O O Si O Si O O O O O O Si Si O O O Si O O Si Si O O Si O O O Si Si O O O Si O Si O Si O O O O O Si Si Si O O Si Si O Si O Si O Si O O O Si O O O Si O Hf Hf O O Hf O Hf Hf O O Hf O O Hf O O O O O Hf Hf Hf O O O O O O Hf O Hf O O O Hf O Hf O Hf Hf Hf O O Hf O O O O O O Hf O O O O O O O O Hf O O O Hf Hf O O Hf Hf O O O O Ac O O O O Ac O Ac O O O Ac O Ac Ac Ac O Ac O O Ac Ac O Ac Ac O O O", "tags": "011100101001001010101011100101000010110010110100011001110010010011011101122211221122222221111111222122221222111221111121211112221121122121222111111111111111111111111111111111", "positions_angstrom": [[5.513, 0.102, 5.752], [9.493, 0.572, 9.893], [10.394, 6.1, 12.623], [6.078, 5.153, 13.051], [1.048, 9.253, 6.515], [4.401, 6.578, 8.64], [4.352, 3.563, 9.894], [0.268, 1.223, 5.71], [8.094, 2.974, 14.049], [9.171, 1.807, 7.697], [7.974, 6.078, 5.582], [7.534, 1.68, 13.306], [6.774, 4.021, 6.561], [9.333, 6.546, 8.324], [6.311, 7.445, 10.679], [2.059, 8.61, 8.829], [8.242, 9.329, 11.418], [5.366, 3.629, 8.642], [9.658, 6.484, 9.937], [2.837, 3.448, 9.202], [5.112, 7.693, 9.619], [8.251, 4.642, 6.361], [4.469, 4.852, 10.87], [5.964, 8.951, 12.852], [3.992, 3.524, 13.08], [6.03, 10.327, 8.766], [4.247, 4.987, 6.598], [6.636, 0.312, 10.151], [10.263, 1.562, 8.849], [2.28, 8.674, 10.372], [8.074, 7.434, 7.769], [4.642, 2.486, 6.343], [9.298, 1.867, 6.076], [9.106, 3.44, 5.639], [8.117, 1.563, 11.798], [2.879, 0.58, 6.25], [4.51, 2.099, 12.494], [0.322, 6.245, 11.096], [4.71, 0.629, 8.225], [7.489, 8.835, 5.655], [8.058, 0.4, 14.168], [4.408, 0.924, 6.635], [1.296, 7.622, 11.126], [1.858, 0.886, 12.121], [7.22, 0.104, 7.712], [4.613, 4.988, 12.523], [5.75, 8.758, 8.528], [9.016, 5.047, 7.75], [2.831, 7.26, 6.694], [1.697, 2.337, 11.379], [0.684, 0.422, 13.071], [1.318, 0.357, 6.631], [1.547, 7.996, 7.421], [1.524, 3.446, 10.188], [3.575, 6.1, 13.049], [1.259, 4.95, 10.724], [7.268, 7.373, 6.336], [4.265, 6.544, 7.018], [2.179, 5.736, 19.122], [5.257, 3.793, 7.03], [1.049, 0.831, 8.168], [3.073, 5.651, 17.735], [5.643, 7.14, 6.376], [7.098, 10.354, 6.1], [3.384, 0.941, 12.782], [3.874, 8.293, 10.559], [0.276, 7.023, 7.704], [8.149, 0.324, 10.78], [4.445, 4.899, 18.252], [0.193, 2.991, 9.418], [8.124, 0.929, 5.438], [7.07, 8.206, 11.97], [2.422, 10.299, 17.703], [0.24, 2.253, 25.935], [0.24, 7.508, 25.933], [5.493, 3.406, 26.356], [0.15, 3.472, 20.377], [6.452, 3.702, 17.933], [8.994, 8.658, 26.358], [8.991, 10.093, 24.829], [0.298, 9.582, 22.091], [8.965, 10.253, 22.8], [1.985, 8.656, 26.359], [7.24, 7.509, 25.938], [7.24, 1.004, 24.348], [3.739, 1.004, 24.346], [1.99, 4.842, 24.836], [5.49, 8.657, 26.366], [8.99, 6.215, 26.307], [5.452, 4.832, 22.595], [5.599, 2.16, 21.986], [2.513, 2.409, 21.962], [8.3, 8.209, 20.491], [2.164, 8.736, 16.318], [7.253, 0.638, 22.181], [9.391, 7.831, 22.186], [7.244, 3.73, 24.542], [3.74, 6.255, 24.351], [0.243, 6.246, 24.354], [6.908, 5.325, 16.943], [0.242, 3.721, 24.544], [3.74, 7.506, 25.938], [5.487, 0.966, 26.303], [1.989, 10.091, 24.828], [10.209, 6.383, 20.116], [0.24, 8.97, 24.535], [1.993, 6.213, 26.308], [5.492, 4.846, 24.832], [3.869, 1.85, 19.205], [3.907, 10.313, 19.004], [8.282, 7.856, 18.508], [5.49, 10.094, 24.834], [8.994, 4.844, 24.835], [0.022, 6.133, 22.1], [1.534, 7.632, 21.708], [8.988, 4.764, 22.578], [3.884, 1.028, 22.312], [5.519, 10.072, 22.794], [1.988, 3.403, 26.364], [7.691, 10.117, 20.505], [3.74, 3.729, 24.547], [0.538, 2.357, 17.61], [1.552, 4.783, 22.549], [7.085, 3.929, 21.881], [0.365, 9.723, 15.832], [8.989, 0.963, 26.302], [3.741, 8.977, 24.549], [0.24, 0.997, 24.35], [1.711, 7.748, 14.587], [0.319, 0.977, 21.419], [7.239, 6.256, 24.354], [3.987, 10.169, 20.94], [1.34, 7.658, 19.614], [8.99, 3.405, 26.361], [5.488, 6.215, 26.306], [8.645, 7.904, 15.549], [7.24, 2.26, 25.931], [0.517, 2.848, 22.12], [7.239, 8.978, 24.547], [1.989, 0.961, 26.3], [3.739, 2.256, 25.932], [9.436, 8.78, 17.056], [2.181, 10.066, 22.777], [6.448, 7.487, 20.63], [5.61, 2.31, 16.761], [8.548, 10.556, 17.181], [4.155, 7.997, 22.045], [3.307, 8.214, 19.576], [8.252, 2.268, 21.621], [3.834, 9.534, 15.421], [5.471, 9.653, 18.01], [1.568, 5.004, 14.301], [-0.039, 9.199, 20.066], [7.927, 5.449, 14.525], [5.868, 1.615, 13.254], [10.01, 4.606, 15.578], [8.293, 3.09, 18.119], [2.872, 2.233, 16.825], [4.672, 2.286, 10.876], [3.706, 8.545, 13.272], [3.816, 4.007, 20.688], [6.276, 10.643, 15.949], [2.233, 4.702, 16.744], [10.271, 4.686, 18.051], [0.715, 7.782, 17.653], [1.665, 2.652, 14.831], [9.993, 8.71, 13.584], [5.848, 7.236, 18.267], [8.031, 7.29, 12.83], [9.534, 1.282, 19.324], [10.024, 1.828, 15.399], [2.094, 10.115, 11.054], [3.423, 7.07, 17.029], [6.416, 4.152, 20.02]]}, "run_times": ["melt and quench of 2 cells with the learned potential PET-MAD, 64 runs (174 atoms): 2,699 to 5,147 s each on 4 vCPUs (AMD EPYC, Intel Xeon).", "r²SCAN relaxation, 128 runs (174 atoms): 419 to 4,135 s each on 16 vCPUs (AMD EPYC, Intel Xeon).", "a step, with no result as it stopped with an error, 8 runs: 7 to 9 s each on 16 vCPUs (AMD EPYC, Intel Xeon)."]}